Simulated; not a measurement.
{"formula": "Mg3Ni8Sn", "space_group": "R3m", "property": "Mössbauer parameters", "of": {"nucleus": "119Sn"}, "method": {"name": "r²SCAN", "program": "dft", "known_error": "In our tests its isomer shifts missed 27 measured ones by 0.12 mm/s on average, and its splittings were typically a quarter off, and too large for tin(II)."}, "notes": ["The parameters are for atoms at rest. Velocities are for the γ ray of 23.87 keV. The splitting has the sign of eQVzz, for the excited level's tabulated quadrupole moment Q of −132 mb (Stone, IAEA, INDC(NDS)-0833, 2021).", "The isomer shift is against CaSnO₃ or SnO₂, from the density at the nucleus by a straight line that is fitted to the measured shifts of 27 sites. How well it ranks similar crystals hasn't been tested.", "Spin–orbit coupling is left out, which can move the gradients at and beside Sn. In our tests it moved some heavy elements' by next to nothing, and Bi's in Bi₂Se₃ by over half."], "values": {"sites": {"Sn": {"isomer_shift_mm_per_s": 1.63, "quadrupole_splitting_mm_per_s": -0.13, "Vzz_1e21_V_per_m2": 1.6, "asymmetry": 0, "Vzz_axis": "along c (towards a neighbouring Mg)"}}}, "structure": {"cell": {"a": 4.791, "c": 23.507}, "sites": [["Mg", "3a", 0, 0, 0], ["Mg", "3a", 0, 0, 0.1238], ["Mg", "3a", 0, 0, 0.4959], ["Ni", "3a", 0, 0, 0.3107], ["Ni", "3a", 0, 0, 0.8102], ["Ni", "9b", 0.1661, 0.8339, 0.8936], ["Ni", "9b", 0.1673, 0.8327, 0.3939], ["Sn", "3a", 0, 0, 0.6217]], "relaxed_in": "r²SCAN", "starting_structure": "a calculated one from the Alexandria database"}, "ground_state": {"method": "r²SCAN", "program": "dft", "energy_above_hull_meV_per_atom": 39, "magnetic_order": "none"}, "notes_on_the_results": {"notes": ["By Löwdin's projections, Sn's valence shell holds 1.60 s and 3.26 p electrons, of which the p orbital along the axis of Vzz holds 1.08 electrons, and the two across it 1.09 each on average. These counts move charge from anions to cations, so they compare only between sites with like neighbours, and to about 0.03 electron. In our tests an imbalance of under 0.2 electron followed the gradient poorly. In a few test crystals an s electron was worth about +3.6 mm/s of shift, and a p electron −0.4."]}, "run_times": {"this_property": ["r²SCAN single point with electric field gradients (12 atoms, 1,323 k-points): 34 s on 16 vCPUs (Intel Xeon).", "r²SCAN single point with electric field gradients (12 atoms, 784 k-points): 40 s on 4 vCPUs (AMD EPYC).", "r²SCAN single point (12 atoms, 784 k-points): 50 s on 4 vCPUs (AMD EPYC).", "Together these used 15 vCPU-minutes."]}}